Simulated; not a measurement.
{"formula": "Ti2VAu", "space_group": "Ama2", "property": "altermagnetism and spin splitting", "method": {"name": "r²SCAN", "program": "dft", "known_error": "Its classing of a given order agreed with a second analysis for all 137 antiferromagnets in our tests, so it is as sure as the calculated order and structure."}, "notes": ["The values leave out spin–orbit coupling.", "The remaining notes are on the crystal's structure and ground state.", "r²SCAN can give a metal moments that are too large, or that the real one lacks, and can choose the wrong order."], "values": {"is_altermagnet": false, "largest_spin_moment_within_a_sphere_μB": 1.62, "best_other_order_less_best_altermagnet_meV_per_magnetic_atom": -34}, "structure": {"cell": {"a": 5.013, "b": 7.155, "c": 7.099}, "sites": [["Ti", "4a", 0, 0, 0], ["Ti", "4b", 0.25, 0.1277, 0.3902], ["V", "4b", 0.25, 0.3786, 0.1399], ["Au", "4b", 0.25, 0.2581, 0.7598]], "relaxed_in": "r²SCAN", "starting_structure": "a calculated one from the Open Quantum Materials Database"}, "ground_state": {"method": "r²SCAN", "program": "dft", "energy_above_hull_meV_per_atom": 0, "magnetic_order": "antiferromagnetic"}, "notes_on_the_results": {"notes": ["In the calculated order, spins are opposed in all of the V–V pairs at 3.05 Å. The real crystal's pattern can be another.", "It isn't an altermagnet, since a translation takes one spin's atoms to the other's, which makes the two spins' bands the same at every k-point. Of the orders that were searched, the best altermagnet lies 34 meV per V higher. That compares the best order of each sort on the structure and k-points of the search's rougher runs, and so leaves out what each gains by relaxing."]}}